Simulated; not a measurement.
{"formula": "Cu6Zn3Sn3Se4S8", "space_group": "Cm", "property": "point defect", "of": {"defect": "interstitial H"}, "method": {"name": "HSE06 supercell at one k-point, with the atoms held where r²SCAN left them after a search in PBEsol, and corrected for its size", "program": "VASP 6.6.1, with our DFT code for the band gap and the permittivities, and pydefect 0.10.1 for the correction", "known_error": "Hydrogen's levels were 0.09 eV from measured ones on average in eight semiconductors."}, "notes": ["Charges from +1 to −1 were calculated, in a supercell of 96 atoms whose images lie 11.0 Å apart. There, at one mean-value k-point, away from Γ, VASP relaxed 13 defect structures with PBEsol, and then, with r²SCAN, the best at each charge that the defect held. A relaxation stops, often at its first step in the second functional, once it is predicted to gain under 4 meV more in the first or 8 meV in the second, and that gain is counted. One that runs out of steps may have up to 50 meV left. The size correction (after Kumagai and Oba) uses a static permittivity of 10.9 to 12.0 by axis, from our DFT code's perturbation theory with r²SCAN. That functional gives this crystal a direct gap of only 0.19 eV, so the permittivity is a rough one, from a coarse k-mesh that avoids the points of high symmetry.", "VASP then ran HSE06 on three of the defect's structures and on the perfect cell, with the atoms held. Those are the states that were stable in r²SCAN or might become so, and the hybrid hasn't tested any other charge. The valence-band top is the perfect cell's highest level, moved by r²SCAN's step from its k-point to the true top, and the gap of 0.9 eV is HSE06's by our DFT code. These values leave out spin–orbit coupling, which hardly changes the ground state's gap.", "A shallow level's depth isn't the hybrid's own, since the model takes its mass and permittivity from the study in r²SCAN.", "The remaining notes are on the crystal's structure and ground state.", "r²SCAN puts Cu's and Ag's filled d levels too high, so such a compound's gap is typically 0.6 to 1.1 eV too narrow, and can close."], "caution": "Some of these results are doubtful; see the notes after them.", "values": {"host_band_gap_eV": 0.93, "stable_charges": [1, 0], "transition_levels": [{"charges": "+1/0", "above_valence_band_eV": 0.92, "below_conduction_band_eV": 0.01, "kind": "shallow donor"}]}, "structure": {"cell": {"a": 7.799, "b": 7.742, "c": 17.033, "beta": 103.3}, "sites": [["Cu", "4b", 0, 0.2345, 0], ["Cu", "4b", 0.1628, 0.2498, 0.3289], ["Cu", "4b", 0.3354, 0.2361, 0.6698], ["Zn", "2a", 0.1785, 0, 0.8422], ["Zn", "2a", 0.507, 0, 0.5133], ["Zn", "2a", 0.8412, 0, 0.1723], ["Sn", "2a", 0.0023, 0, 0.5086], ["Sn", "2a", 0.3323, 0, 0.1702], ["Sn", "2a", 0.6662, 0, 0.8401], ["Se", "2a", 0.2189, 0, 0.4168], ["Se", "2a", 0.5495, 0, 0.0791], ["Se", "2a", 0.695, 0, 0.4161], ["Se", "2a", 0.8852, 0, 0.7499], ["S", "2a", 0.0335, 0, 0.084], ["S", "2a", 0.3686, 0, 0.7529], ["S", "4b", 0.0493, 0.2551, 0.5973], ["S", "4b", 0.2141, 0.2437, 0.9275], ["S", "4b", 0.3772, 0.2565, 0.2578]], "relaxed_in": "r²SCAN", "starting_structure": "a calculated one from the Materials Project"}, "ground_state": {"method": "r²SCAN", "program": "our DFT code", "energy_above_hull_meV_per_atom": 18, "magnetic_order": "none"}, "notes_on_the_results": {"notes": ["As the Fermi level rises through the gap, the defect's charge goes from +1 to 0. (+1/0) is shallow: no deeper state of its electron was found, and a hydrogen-like model with a calculated band mass of 0.12 free-electron masses binds it by roughly 0.012 eV. No negative state was found to be stable in the gap (though the crossing (+1/−1) lies only 0.07 eV inside the conduction band).", "Counting from the valence-band top, the study from r²SCAN's energies, in the same gap, has (+1/0) shallow, about 0.012 eV from the conduction-band bottom by a hydrogen-like model; (0/−1) at 0.92 eV.", "At a charge of +1, it has 1 S at 1.39 Å, and one Cu atom has moved 0.7 Å away from it.", "Only its likeliest places were calculated, so a lower one may have been missed. With so narrow a gap in r²SCAN the bands are far from parabolic, so the band mass is rough, and so is a shallow level's depth. Only the nearest neighbours are listed, so longer bonds may be left out.", "The remaining notes are on the crystal's structure and ground state.", "The ground state's band edges weren't searched for again with spin–orbit coupling, so its gap with that may be too wide."]}, "run_times": {"this_property": ["Our DFT code, r²SCAN single point (24 atoms, 24 k-points): 33 s on 4 vCPUs (AMD EPYC).", "Our DFT code, HSE06 single point with band energies, 2 runs (24 atoms, 48 k-points): 6.8 min (bands at 1 k-point) and 8.6 min (bands at 5 k-points) on 32 vCPUs (AMD EPYC).", "Our DFT code, HSE06 single point (24 atoms, 48 k-points): 6.0 min on 32 vCPUs (AMD EPYC).", "Our DFT code, r²SCAN single point with band energies (24 atoms, 48 k-points, bands at 4 k-points): 16 s on 16 vCPUs (AMD EPYC).", "Our DFT code, r²SCAN DFPT permittivity and Born charges with their ground state (24 atoms, 18 k-points): 13 min on 16 vCPUs (AMD EPYC).", "Our DFT code, r²SCAN DFPT Γ-point phonons with their ground state (24 atoms, 18 k-points): 2.9 h on 16 vCPUs (AMD EPYC).", "pydefect, finite-size charge corrections, 19 runs: 2 to 4 s each on 4 vCPUs, summing to 56 s.", "Its runs, timed or not, include those on the perfect crystal, and the semilocal search for the defect's structures."]}}